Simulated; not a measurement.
{"formula": "C5H6O4S3", "space_group": "C2/c", "property": "spin–orbit splittings at the band edges", "method": {"name": "r²SCAN with spin–orbit coupling", "program": "dft", "known_error": "In our tests on 11 semiconductors with no atom heavier than tellurium, r²SCAN's split-off energies were typically 5% under the measured ones (in Carrier and Wei, arXiv:cond-mat/0403409), while its gaps are usually too narrow, and its spin splittings have had only one test against measurement (Sakano et al., arXiv:1205.3005)."}, "notes": ["The bands, and so the gap, were made self-consistent with spin–orbit coupling, with no atom moved.", "The crystal has an inversion, which with time reversal keeps every level twofold, so no band's spins are split.", "Coordinates of k are in the reciprocal axes of the conventional cell.", "The remaining notes are on the crystal's structure and ground state.", "In a crystal of molecules, the gap in r²SCAN+rVV10 was typically 35 to 45% narrower than by G₀W₀ in our tests."], "values": {"r²SCAN_gap_without_the_coupling_eV": 2.55, "r²SCAN_gap_with_the_coupling_eV": 2.55, "valence_top_at": "Γ", "conduction_bottom_at": "near k = (0.67, 0, −0.46)", "valence_spin_splitting_meV": 0, "valence_spin_splitting_coefficient_α_eV_Å": 0, "conduction_spin_splitting_meV": 0, "conduction_spin_splitting_coefficient_α_eV_Å": 0}, "structure": {"cell": {"a": 18.458, "b": 5.921, "c": 7.39, "beta": 92.58}, "sites": [["C", "4e", 0, 0.1848, 0.25], ["C", "8f", 0.1355, 0.2205, 0.119], ["C", "8f", 0.1697, 0.3496, 0.2772], ["H", "8f", 0.1105, 0.3352, 0.0188], ["H", "8f", 0.1778, 0.1236, 0.0546], ["H", "8f", 0.1919, 0.406, 0.6109], ["O", "8f", 0.1715, 0.2764, 0.4323], ["O", "8f", 0.2014, 0.4589, 0.7404], ["S", "4e", 0, 0.4619, 0.25], ["S", "8f", 0.0708, 0.0136, 0.1831]], "relaxed_in": "r²SCAN+rVV10", "starting_structure": "a measured one from the Crystallography Open Database"}, "ground_state": {"method": "r²SCAN+rVV10", "program": "dft", "energy_above_hull_meV_per_atom": 157, "magnetic_order": "none"}, "notes_on_the_results": {"notes": ["Without the coupling, neither edge is a threefold level that lies clear of the other bands, so no split-off energy is given.", "The remaining notes are on the crystal's structure and ground state.", "Its volume ends 5% smaller than in the measured structure from which it began. The calculation leaves out thermal and zero-point expansion."]}, "run_times": {"this_property": ["r²SCAN single point (36 atoms, 24 k-points): 21 s on 4 vCPUs (Intel Xeon).", "r²SCAN single point (36 atoms, 120 k-points): 7 s on 16 vCPUs (AMD EPYC).", "r²SCAN single point with band energies, 3 runs (36 atoms, 24 k-points): from 6 s (bands at 27 k-points) to 16 s (bands at 63 k-points) on 16 vCPUs (AMD EPYC), summing to 29 s.", "r²SCAN+SOC single point with band energies (36 atoms, 24 k-points, with a search for the band edges over many further k-points): 14 s on 16 vCPUs (AMD EPYC).", "Together these used 15 vCPU-minutes."]}}